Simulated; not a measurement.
{"formula": "CsAgZrS3", "space_group": "P2_1/m", "property": "band gap", "method": {"name": "HSE06, without phonons or spin–orbit coupling, but for the values that name the coupling", "program": "dft", "known_error": "In our tests on nine compounds of Cu with an early transition metal, HSE06 was usually too wide, by 0.3 eV on average, and in two such oxides of Ag it was within 0.25."}, "notes": ["Coordinates of k are in the reciprocal axes of the conventional cell."], "values": {"band_gap_eV": 1.66, "gap_type": "indirect", "valence_top_at": "Γ", "conduction_bottom_at": "zone-boundary point k = (0, 0, 0.5)", "least_direct_gap_eV": 1.77, "least_direct_gap_at": "Γ", "band_gap_with_spin_orbit_eV": 1.66}, "structure": {"cell": {"a": 8.736, "b": 3.873, "c": 9.875, "beta": 112.92}, "sites": [["Cs", "2e", 0.2464, 0.25, 0.2728], ["Ag", "2e", 0.0703, 0.25, 0.6083], ["Zr", "2e", 0.6859, 0.25, 0.1526], ["S", "2e", 0.1284, 0.25, 0.876], ["S", "2e", 0.5244, 0.25, 0.8671], ["S", "2e", 0.7503, 0.25, 0.4246]], "relaxed_in": "r²SCAN+rVV10", "starting_structure": "a calculated one from the Alexandria database"}, "ground_state": {"method": "r²SCAN+rVV10", "program": "dft", "energy_above_hull_meV_per_atom": 0, "band_gap_eV": 1.09, "magnetic_order": "none"}, "notes_on_the_results": {"notes": ["Spin–orbit coupling doesn't change the gap in r²SCAN on this structure, and so is taken not to change HSE06's."]}, "run_times": {"this_property": ["HSE06 single point with band energies (12 atoms, 63 k-points, bands at 4 k-points): 47 s on 16 vCPUs (Intel Xeon).", "r²SCAN single point, 2 runs (12 atoms): 12 s (36 k-points) and 39 s (120 k-points) on 4 vCPUs (Intel Xeon).", "r²SCAN single point with band energies (12 atoms, 36 k-points, bands at 86 k-points): 18 s on 16 vCPUs (Intel Xeon).", "r²SCAN single point with band energies, 2 runs (12 atoms, 36 k-points): 18 s (bands at 10 k-points) and 22 s (bands at 21 k-points) on 4 vCPUs (Intel Xeon).", "r²SCAN+SOC single point with band energies (12 atoms, 36 k-points, with a search for the band edges over many further k-points): 29 s on 16 vCPUs (Intel Xeon).", "Together these used 31 vCPU-minutes.", "Of these, the runs added for a study of the band edges with spin–orbit coupling (methods run: r²SCAN, r²SCAN+SOC) used 19 vCPU-minutes.", "A calculation may also rest on runs that weren't added for it."]}}